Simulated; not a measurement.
{"formula": "BiInSe3", "space_group": "R3m", "property": "self-trapping of a carrier as a small polaron", "of": {"carrier": "hole"}, "method": {"name": "r²SCAN+rVV10 supercell at one k-point, searched from several distortions in PBEsol, with the carrier's self-interaction avoided by taking its energy from an orbital of the distorted, neutral cell and its forces from a run with a twentieth of it", "program": "VASP 6.6.1, with our DFT code for the permittivities", "known_error": "In 34 cases in oxides and halides, of which only three were free holes, it agreed with measurement on whether a carrier traps itself."}, "notes": ["A starting distortion around a single atom was calculated for Se and Bi, and for no other element.", "Only a few of the crystal's bonds and sites were distorted, so a trap elsewhere isn't ruled out.", "The values leave out spin–orbit coupling.", "The remaining notes are on the crystal's structure and ground state.", "The ground state's two gaps alone don't show whether spin–orbit coupling has inverted the bands.", "Without spin–orbit coupling, the gap in r²SCAN+rVV10 of a compound of Pb, Bi or Po can be far wider than the real one, as it is in PbTe and Bi₂Te₃.", "With spin–orbit coupling a gap in r²SCAN+rVV10 is usually too narrow, unless the bands are inverted, so it needn't be nearer the real one than the gap without."], "values": {"trapping_energy_eV": 0.0}, "structure": {"cell": {"a": 4.046, "c": 28.743}, "sites": [["Bi", "3a", 0, 0, 0], ["In", "3a", 0, 0, 0.2021], ["Se", "3a", 0, 0, 0.3886], ["Se", "3a", 0, 0, 0.5968], ["Se", "3a", 0, 0, 0.8232]], "relaxed_in": "r²SCAN+rVV10", "starting_structure": "a calculated one from the Materials Project"}, "ground_state": {"method": "r²SCAN+rVV10", "program": "our DFT code", "energy_above_hull_meV_per_atom": 4, "magnetic_order": "none"}, "notes_on_the_results": {"notes": ["The supercell has 50 atoms, and its images lie 10.7 Å apart. In that cell, at one mean-value k-point, away from Γ, VASP relaxed six starting distortions with PBEsol, in which none bound the hole, and then the likeliest of them with r²SCAN+rVV10. In r²SCAN+rVV10, at that k-point, the undistorted cell's highest filled orbital is 82% on Se and 15% on Bi, counting only what lies within spheres about the atoms.", "No self-trapped hole was found. From the likeliest starting structure it spread too far to count as localised in both functionals, even when the forces that it exerts on the atoms were artificially increased. So the trapping energy is given as 0. A large polaron, wider than the cell, isn't ruled out."]}, "run_times": {"this_property": ["Our DFT code, r²SCAN single point, 2 runs (5 atoms): 8 s (100 k-points) and 16 s (392 k-points) on 4 vCPUs (AMD EPYC).", "Our DFT code, r²SCAN single point with band energies, 2 runs (5 atoms, 100 k-points): 12 s (bands at 59 k-points) and 13 s (bands at 33 k-points) on 4 vCPUs (AMD EPYC).", "Our DFT code, r²SCAN DFPT Γ-point phonons, permittivity and Born charges with their ground state (5 atoms, 200 k-points, further k-points of its own for the field's response): 36 s on 16 vCPUs (AMD EPYC)."]}}